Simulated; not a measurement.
{"formula": "Mg2Al3MoS8", "space_group": "R-3m", "property": "relaxed structure and formation energy", "method": {"name": "r²SCAN", "program": "dft", "known_error": "On compounds other than oxides and halides in our tests, it missed measured formation enthalpies by 0.06 eV per atom and volumes by 1.6% on average. Its competing phases and elements may have used any of our builds. Put on one zero, their energies agreed within 0.13 meV per atom in nine of ten, but about one magnetic run in fifty ended in another state."}, "notes": ["A learned potential took the relaxation's first steps, and DFT finished it. No distortion of lower symmetry was looked for, except any that an order of spins or orbitals brings, so the crystal may be unstable against one.", "The hull is built from a list of measured and predicted phases of these elements, in the same method. Most of those were relaxed by a learned potential and then loosely by DFT, which in a few left the potential's cell as it was.", "In our tests the cohesive energies of 22 transition metals missed by 0.4 eV per atom on average, and a compound carries its elements' errors in proportion.", "A label such as S1 counts that element's sites, in the structure's order.", "The formation energy is relative to hcp Mg, fcc Al, bcc Mo and orthorhombic S₈.", "Our list of phases has no other structure of this formula, so none was compared.", "The relaxed crystal is itself among the listed phases, one from the Materials Project.", "Its gap is called direct or indirect in the zone of the magnetic cell, which is twice as large as the crystal's primitive cell and folds its bands.", "r²SCAN can choose the wrong magnetic order, or give one to a crystal that really has none."], "caution": "Some of these results are doubtful; see the notes after them.", "structure": {"cell": {"a": 7.205, "c": 18.006}, "sites": [["Mg", "6c", 0, 0, 0.3735], ["Al", "9d", 0.5, 0, 0.5], ["Mo", "3a", 0, 0, 0], ["S", "6c", 0, 0, 0.2381], ["S", "18h", 0.1527, 0.8473, 0.0901]], "relaxed_in": "r²SCAN", "before_relaxation": {"source": "a calculated one from the Alexandria database", "space_group": "R-3m", "cell": {"a": 7.24, "c": 18.088}, "sites": [["Mg", "6c", 0, 0, 0.3735], ["Al", "9d", 0.5, 0, 0.5], ["Mo", "3a", 0, 0, 0], ["S", "6c", 0, 0, 0.2379], ["S", "18h", 0.152, 0.848, 0.0898]]}}, "values": {"formation_energy_eV_per_atom": -1.271, "energy_above_hull_meV_per_atom": 61, "cohesive_energy_eV_per_atom": 4.38, "band_gap_eV": 1.9, "gap_is_direct": false, "least_direct_gap_eV": 1.93, "density_g_per_cm3": 2.97, "volume_Å3_per_atom": 19.28, "magnetic_order": "antiferromagnetic", "kind_of_order_is_decided_in_this_method": true, "net_moment_μB_per_formula_unit": 0.0, "dimensions_of_bonding": 3, "is_polar": false, "nearest_neighbours_Å": {"Al–S": 2.43, "Mg–S": 2.43, "Mo–S": 2.5}, "neighbours": {"Mg": "4 S (3 at 2.43 and 1 at 2.44 Å) [MgS₄ tetrahedron]", "Al": "6 S (4 at 2.43 and 2 at 2.45 Å) [AlS₆ octahedron, angles 84 to 96°]", "Mo": "6 S at 2.50 Å [MoS₆ octahedron, angles 82 to 98°]", "S1": "1 Mg at 2.44 Å and 3 Al at 2.45 Å", "S2": "2 Al at 2.43 Å, 1 Mg at 2.43 Å and 1 Mo at 2.50 Å"}, "shortest_distances_of_other_pairs_Å": {"Al–Al": 3.6, "Al–Mo": 3.65}, "lowest_mixture_of_other_formulas": [{"formula": "MgAl2S4", "space_group": "Pnma", "share_of_atoms": 0.686, "formation_energy_eV_per_atom": -1.401, "structure_is_from": "the Materials Project"}, {"formula": "AlMo4S8", "space_group": "F-43m", "share_of_atoms": 0.218, "formation_energy_eV_per_atom": -1.0, "structure_is_from": "the Materials Project"}, {"formula": "MgS", "space_group": "Fm-3m", "share_of_atoms": 0.09, "formation_energy_eV_per_atom": -1.677, "structure_is_from": "the Materials Project"}, {"formula": "Mo3Al", "space_group": "Pm-3n", "share_of_atoms": 0.006, "formation_energy_eV_per_atom": -0.257, "structure_is_from": "the Materials Project"}], "energy_above_that_mixture_meV_per_atom": 61}, "notes_on_the_results": {"notes": ["Through its 4 S, Mg shares corners with 9 Al and 3 Mo. Through its 6 S, Al shares edges with 4 Al and 2 Mo, and corners with 6 Mg. Through its 6 S, Mo shares edges with 6 Al, and corners with 6 Mg.", "Without a U, the gap in r²SCAN of a compound with moments on an open d shell can be several times too narrow."]}, "run_times": {"relaxation_and_ground_state": ["The learned potential PET-MAD, first guess at the structure, which DFT may not use (14 atoms): 14 s on 4 vCPUs (AMD EPYC).", "r²SCAN single point, 7 runs: from 7 s (14 atoms, 50 k-points, light settings) to 21 s (14 atoms, 150 k-points, spin-polarised) on 4 vCPUs (AMD EPYC), summing to 93 s.", "r²SCAN single point, 3 runs (28 atoms, spin-polarised): from 8 s (32 k-points, light settings) to 9 s (75 k-points) on 16 vCPUs (AMD EPYC), summing to 25 s.", "r²SCAN relaxation (14 atoms, 50 k-points, spin-polarised, 6 steps): 11 s on 16 vCPUs (AMD EPYC).", "r²SCAN single point with band energies, 3 runs (28 atoms, 75 k-points, spin-polarised): from 10 s (bands at 11 k-points) to 22 s (bands at 32 k-points) on 16 vCPUs (AMD EPYC), summing to 50 s.", "Together these used 30 vCPU-minutes."]}}